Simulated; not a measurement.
{"title": "CF₃• breaking the Si–Si dimer bond of (*Si)₂(*SiCl)SiCl, on Si(100)-(2×1), with one Cl on each dimer atom", "sort": "a radical's attack on a dimer bond", "process": "chemical etching, by neutral molecules or atoms in a vacuum, with no ions, light or solvent", "equation": "(*Si)₂(*SiCl)SiCl + CF₃(g) → (*Si)₂SiCl(CF₃) + *SiCl•", "notation": "A star marks an atom that is bound to the rest of the solid, a dot a dangling bond, and (g) one molecule or atom in the gas.", "surface": "Si(100)-(2×1), with one Cl on each dimer atom.", "molecules": ["CF₃, trifluoromethyl radical"], "series": [{"series": "A radical breaks one of a surface atom's bonds (the surface: Si(100)-(2×1), with one Cl on each dimer atom; the site: 1; the bond: to *SiCl (a dimer bond); the atom's end groups: Cl; the atom's bonds to the solid: 3; the atom that the radical attacks: the reacting one)", "what_changes": "the etchant", "here": "CF₃"}, {"series": "A radical breaks one of a surface atom's bonds (the etchant: CF₃; the surface: Si(100)-(2×1), with one Cl on each dimer atom; the site: 1; the atom's end groups: Cl; the atom's bonds to the solid: 3; the atom that the radical attacks: the reacting one; the kind of bond: one to the solid)", "what_changes": "the bond", "here": "to *SiCl (a dimer bond)"}, {"series": "A radical breaks one of a surface atom's bonds (the etchant: CF₃; the atom's end groups: Cl; the atom's bonds to the solid: 3; the atom that the radical attacks: the reacting one; the kind of bond: one to the solid)", "what_changes": "the surface and its site, and where an atom has unlike bonds the one that breaks", "here": "Si(100)-(2×1), with one Cl on each dimer atom; site 1; (*Si)₂(*SiCl)SiCl; bond to *SiCl (a dimer bond)"}], "method": {"slab": "The slab was cut from the bulk crystal, with 7 atomic layers and an H-capped back. The lowest 2 layers and their H are held. For this record DFT relaxed all but the 32 held atoms of the slab's 80 (Si₅₆H₁₆Cl₈), in a periodic cell of 10.87 by 10.87 Å at 90° (1.18 nm²) that is 27.5 Å high. The cell's sides and the held atoms' places were set beforehand, with our DFT code, another plane-wave PAW code.", "dft": "Plane-wave PAW DFT in VASP 6.6.1, with a cutoff of 500 eV, a 2×2 mesh of k-points shifted from Γ by 0.5 and 0.5 of a step, Gaussian smearing of 0.01 eV and a dipole correction. Each gas is one molecule in a box, at the same cutoff. The PAW datasets are VASP's C_GW_new, Cl_h, F_GW_new, H_GW and Si, whose projectors are applied in real space on slabs. Structures were converged on r²SCAN+rVV10's own forces, to 0.03 eV/Å unless a doubt says otherwise, by our optimiser, in which a learned potential only chooses the next point. Each energy is then a single point from a fresh start, with its total moment held at a whole number. Where a closed shell on a slab had orbitals that polarise easily, or a narrow gap, a start with opposed moments was tried too, and a triplet if that won, if the gap was narrow or, in r²SCAN+rVV10, if one atom had filled and empty levels close together. A molecule with a small gap was tried at other total moments. Other methods began from r²SCAN+rVV10's moments, and on a slab kept an open shell's total. The lowest state is given, and that search can miss a lower one. The values in HSE06-D3(BJ), rev-vdW-DF2 and RPBE are such single points on r²SCAN+rVV10's structures, and not those methods' own minima or saddles. RPBE has no dispersion term, so can put a state that dispersion binds, as it does a large adsorbed molecule, far too high. Short launches in RPBE start each run, seed its spins, and print the charges of r²SCAN+rVV10's orbitals, which they then hold still. Their energies and forces, of which VASP can warn, aren't used. HSE06's exact exchange is on VASP's coarser grid (PRECFOCK = Fast), which by an estimate puts about 1% of such cases off by 0.02 to 0.05 eV, or over 10% of a small value.", "search": "Paths were searched with the potential PET-MAD (PET-MAD-S 1.6, learned from r²SCAN without spin), with D3(BJ) added. From 1 choice of reacting atoms it relaxed 80 poses with the bonds half made, tried to climb from 3 of them to saddles, and drove the bonds from 26 other starts, and found 0 paths. 2 of the lowest paths were then tried in DFT. The record gives one that runs downhill from the gas if there is one, and otherwise the lowest, preferring those without side reactions. Each saddle has a negative curvature in DFT, and was followed down on both sides. A lower path, or another reaction altogether, may exist. Any barrier between the gas and the path's start wasn't searched for in DFT. Beside those counts, a second search from 22 new starts, with another learned potential, offered DFT two further paths. The path that is given came from it. Paths that begin after some other reaction were refused. The lowest product was also sought by a second search, from new starts. Products with no other broken bond were also sought from every side of the bond. In a further try DFT led the etchant to the bond along 5 open lines, which PET-MAD had helped to choose. On a line, one of the etchant's atoms was held near points 0.2 Å apart while the rest relaxed roughly, and was then let go. Saddles were sought freely from the humps of any line that ended as asked. Of 5 starts, 4 gave the step's new bonds with no other change, and 1 took the etchant to another atom or bond. On 1 line of the former, the saddle that was found led elsewhere. That gave no sound path that is over 0.1 eV lower.", "clusters": "A value “on a cluster” is the slab's in HSE06-D3(BJ), plus the named method's less HSE06-D3(BJ)'s on CH12Cl2F3Si9, which is cut from each structure around the reacting atoms, with H on its 12 cut bonds. A gas is its own cluster. Those runs are PySCF's, all-electron and scalar-relativistic (X2C), with density fitting and no counterpoise correction. The functionals are in x2c-TZVPPall with added diffuse functions, and the VV10 and rVV10 terms are evaluated on densities that were converged without them. Whatever the cluster leaves out, such as most of a molecule's binding by dispersion, stays the hybrid's. As a test of the cut, the change from r²SCAN+rVV10 to HSE06-D3(BJ) in the barrier differs by 0.05 eV between cluster and slab, or 6% of that value. In six steps of deposition, ωB97M-V's values on a cluster lay a mean 0.07 eV (6%) from its values on the whole slab in our DFT code, mostly binding more, and 0.19 eV (25%) for one adsorption.", "zero_point_terms": "They are harmonic, from the vibrations of 12 atoms at and around the reacting bonds, with all the others held. DFT's are from central differences of 0.03 Å, which soften the turning of an X–H, so that a free H₂'s or HF's reads up to about 200i cm⁻¹. "}, "known_errors": ["For five abstractions of H from silanes and germane by H or Br atoms in the gas, whose measured activation energies are 0.03 to 0.22 eV, r²SCAN+rVV10 and HSE06-D3(BJ) gave no barrier, and CCSD(T) on r²SCAN+rVV10's paths was 67% too low, so all missed our mark. The highest step of one atom's removal didn't predict the measured activation energies of eight whole etches of Si and SiO₂, and missed our mark. Three of those, all by halogens or their atoms, had a stage for which no path to a stable product was found, and the other five were off by 0.8 eV on average (about 80%). These checks, and any counts of repeated searches, are from calculations in our DFT code, another code. The quickest 26 of 28 steps that were searched afresh in both codes had the same sort of outcome, though in one a search found only a part of the path. Their r²SCAN+rVV10 barriers and other energies differed by a mean 0.018 eV (under 2%), and by at most 0.05 eV but for two reaction energies (0.13 and 0.28 eV), whose searches probably found different products. The other 2 weren't compared.", "In a random 44 steps with a whole barrier, a harder search from another seed moved that by a mean 0.04 eV (3%), and lowered no highest saddle by over 0.05 eV, but in two it found only a barrier 0.3 or 0.5 eV (5 or 48%) higher. Of eight with a partial or stray path, it lowered one by 1.05 eV (75% of those barriers' mean). Of 11 with no barrier, it gave a saddle in one. ", "Energies are electronic ones, extrapolated to no smearing, with no zero-point, thermal or entropy terms and no spin–orbit coupling. They hold for this slab and coverage, and the slab's size wasn't varied for this case.", "A radical's barrier depends on the side from which it comes, and even a harder search can miss the best side. "], "doubts": ["Semilocal DFT spreads an unpaired electron too widely, which usually lowers a radical's barriers, and can remove them."], "reacting_bonds": {"mechanism_searched": "The radical binds to the reacting Si atom, and the bond parts. An attack on the bond's other atom is another step.", "site_and_mechanism": "directly", "bonds_to_form": ["Si49–C81"], "bonds_to_break": ["Si49–Si52"]}, "outcome": "One saddle was found on the path.", "values": [{"quantity": "barrier", "definition": "The energy of the saddle less that of the path's start.", "eV": {"r²SCAN+rVV10": 0.76, "HSE06-D3(BJ)": 0.94, "rev-vdW-DF2": 0.64, "RPBE": 1.32, "ωB97M-V on a cluster": 0.93}, "agreement": "The slab's 3 methods with dispersion span 0.30 eV, or 39% of r²SCAN+rVV10's value.", "zero_point_term_to_add_eV": {"r²SCAN+rVV10": 0.01}}, {"quantity": "saddle's energy from the gas", "definition": "The energy of the saddle less that of the reactants apart. It's negative where the saddle lies below the gas's level.", "eV": {"r²SCAN+rVV10": 0.58, "HSE06-D3(BJ)": 0.8, "rev-vdW-DF2": 0.49, "RPBE": 1.41, "ωB97M-V on a cluster": 0.78}, "agreement": "The slab's 3 methods with dispersion agree on the sign, and span 0.31 eV, or 53% of r²SCAN+rVV10's value. RPBE, without dispersion, has the same sign as r²SCAN+rVV10.", "zero_point_term_to_add_eV": {"r²SCAN+rVV10": 0.01}}, {"quantity": "reverse barrier", "definition": "The energy of the saddle less that of the path's end.", "eV": {"r²SCAN+rVV10": 0.86, "HSE06-D3(BJ)": 0.97, "rev-vdW-DF2": 0.82, "RPBE": 0.57, "ωB97M-V on a cluster": 1.14}, "agreement": "The slab's 3 methods with dispersion span 0.15 eV, or 17% of r²SCAN+rVV10's value.", "zero_point_term_to_add_eV": {"r²SCAN+rVV10": -0.04}}, {"quantity": "largest rise", "definition": "Each method's own largest rise from one state to a later one, between the reactants and the products, among the states that it calculated. In r²SCAN+rVV10 it's from the path's start to the saddle.", "eV": {"r²SCAN+rVV10": 0.76, "HSE06-D3(BJ)": 0.94, "rev-vdW-DF2": 0.64, "RPBE": 1.41, "ωB97M-V on a cluster": 0.93}, "agreement": "The slab's 3 methods with dispersion span 0.30 eV, or 39% of r²SCAN+rVV10's value.", "zero_point_term_to_add_eV": {"r²SCAN+rVV10": 0.01}}, {"quantity": "adsorption energy", "definition": "The energy of the path's start less that of the reactants apart. It's negative where the gas binds, before it reacts. Only places near the reacting sites were searched.", "eV": {"r²SCAN+rVV10": -0.18, "HSE06-D3(BJ)": -0.14, "rev-vdW-DF2": -0.15, "RPBE": 0.09, "ωB97M-V on a cluster": -0.14}, "agreement": "The slab's 3 methods with dispersion agree on the sign, and span 0.04 eV, or 22% of r²SCAN+rVV10's value. RPBE, without dispersion, has the opposite sign to r²SCAN+rVV10.", "zero_point_term_to_add_eV": {"r²SCAN+rVV10": 0.0}}, {"quantity": "reaction energy", "definition": "The energy of the path's end less that of the reactants apart. It's negative where the step releases energy. The product is the minimum in which this path ends, and may not be the lowest.", "eV": {"r²SCAN+rVV10": -0.28, "HSE06-D3(BJ)": -0.17, "rev-vdW-DF2": -0.33, "RPBE": 0.85, "ωB97M-V on a cluster": -0.36}, "agreement": "The slab's 3 methods with dispersion agree on the sign, and span 0.16 eV, or 57% of r²SCAN+rVV10's value. RPBE, without dispersion, has the opposite sign to r²SCAN+rVV10.", "zero_point_term_to_add_eV": {"r²SCAN+rVV10": 0.05}}], "rate_constants": {"about": "log₁₀ of rates in s⁻¹ over one saddle at one site, by harmonic transition-state theory. Each takes its method's energies, and r²SCAN+rVV10's quantum vibrations of the atoms that the zero-point terms cover, with those under 50 cm⁻¹ raised to that. The spread is that of the methods with dispersion. It isn't the whole error, since tunnelling, other paths, anharmonic motion and the other atoms' entropy are left out. None is given where a barrier is too low for the theory, or from a molecule that the method binds by under 3kT. They haven't been checked against measurements, and aren't rates of growth or etching.", "tables": [{"of": "From the gas over the saddle. It's for a free site and an ideal gas at 1 Torr, and holds while adsorbed molecules mostly desorb again. None is given where they would mostly fill the site.", "rates": [{"celsius": 25, "log10_per_second": {"r²SCAN+rVV10": -9.3, "HSE06-D3(BJ)": -13.0, "rev-vdW-DF2": -7.7, "RPBE": -23.3, "ωB97M-V on a cluster": -12.7}, "spread_in_decades": 5.3}, {"celsius": 250, "log10_per_second": {"r²SCAN+rVV10": -4.7, "HSE06-D3(BJ)": -6.8, "rev-vdW-DF2": -3.8, "RPBE": -12.7, "ωB97M-V on a cluster": -6.6}, "spread_in_decades": 3.0}, {"celsius": 600, "log10_per_second": {"r²SCAN+rVV10": -2.0, "HSE06-D3(BJ)": -3.3, "rev-vdW-DF2": -1.5, "RPBE": -6.8, "ωB97M-V on a cluster": -3.2}, "spread_in_decades": 1.8}]}, {"of": "From the path's start over the saddle. The molecule can desorb instead, so this doesn't rank gases by how readily they react.", "rates": [{"celsius": 25, "log10_per_second": {"r²SCAN+rVV10": -1.7, "HSE06-D3(BJ)": -4.7, "rev-vdW-DF2": 0.4, "RPBE": null, "ωB97M-V on a cluster": -4.5}, "spread_in_decades": 5.1}, {"celsius": 250, "log10_per_second": {"r²SCAN+rVV10": 3.7, "HSE06-D3(BJ)": 2.0, "rev-vdW-DF2": 4.9, "RPBE": null, "ωB97M-V on a cluster": 2.1}, "spread_in_decades": 2.9}]}, {"of": "Backwards from the path's end over the saddle.", "rates": [{"celsius": 25, "log10_per_second": {"r²SCAN+rVV10": -0.9, "HSE06-D3(BJ)": -2.8, "rev-vdW-DF2": -0.2, "RPBE": 4.1, "ωB97M-V on a cluster": -5.6}, "spread_in_decades": 5.4}, {"celsius": 250, "log10_per_second": {"r²SCAN+rVV10": 5.3, "HSE06-D3(BJ)": 4.2, "rev-vdW-DF2": 5.7, "RPBE": 8.2, "ωB97M-V on a cluster": 2.6}, "spread_in_decades": 3.1}, {"celsius": 600, "log10_per_second": {"r²SCAN+rVV10": 8.6, "HSE06-D3(BJ)": 8.0, "rev-vdW-DF2": 8.8, "RPBE": 10.3, "ωB97M-V on a cluster": 7.0}, "spread_in_decades": 1.8}]}]}, "notes": ["Where two minima follow each other on the path, the saddle between them wasn't located. They can differ in conformation or in bonding.", "Si49–Si52 parted between intermediate 1 and the path's end, along a rough scan that rose by 0.01 eV at most and stayed below the highest saddle.", "A separate search over sites and conformers found no product of this equation alone that lies more than 0.05 eV below this path's."], "states": {"about": "All of these are r²SCAN+rVV10's, unless a key names another method. An atom's number is its place in the cell, and a bonded neighbour is any atom within about 1.3 times the sum of the covalent radii, which at a saddle can be a mere contact. Energies count from the surface before the step, with any arriving gas far away. An imaginary wavenumber is from DFT's curvature along a direction that the optimiser's model gave, so its size is roughly a lower limit. An atom's moment is that within its Voronoi cell. A slab's gap and edges are those of the whole thin slab at its k-points, surface states and underside included, so they aren't the material's own. Those points omit Γ, so they can overstate even the slab's gap, and serve only to compare states. Where a molecule has no bound empty level, its LUMO is a state of its box. The dipole is the whole cell's, and is positive where its positive end is on top. Bader's charges are left out where their basins were doubtful, and on a slab with covalent bonds between like atoms, where their signs can mislead. Hirshfeld's are on another scale, and are usually several times smaller. ", "in_order": [{"state": "the surface before the step", "is": "a minimum", "lengths_Å": {"Si49–Si52": 2.42}, "bonded_neighbours_Å": {"Si49": "Cl73 2.06, Si41 2.35, Si48 2.35, Si52 2.42", "Si52": "Cl76 2.06, Si44 2.35, Si43 2.35, Si49 2.42"}, "hirshfeld_charges_e": {"Si49": 0.1, "Si52": 0.1}, "gap_eV": {"r²SCAN+rVV10": 1.51, "HSE06-D3(BJ)": 1.95}, "band_edges_from_the_vacuum_eV": {"r²SCAN+rVV10": {"highest_filled": -6.21, "lowest_empty": -4.71}, "HSE06-D3(BJ)": {"highest_filled": -6.55, "lowest_empty": -4.6}}, "dipole_e_Å": -0.65}, {"state": "the arriving gas", "is": "a molecule of CF₃", "bonded_neighbours_Å": {"C81": "F82 1.32, F83 1.32, F84 1.32"}, "hirshfeld_charges_e": {"C81": 0.25}, "moments_muB": {"molecule": 1.0, "C81": 0.73}, "homo_lumo_gap_eV": {"r²SCAN+rVV10": 3.85, "HSE06-D3(BJ)": 4.78}}, {"state": "the path's start", "is": "a minimum", "energy_eV": -0.18, "lengths_Å": {"Si49–C81": 4.83, "Si49–Si52": 2.42}, "bonded_neighbours_Å": {"Si49": "Cl73 2.06, Si41 2.35, Si48 2.36, Si52 2.42", "Si52": "Cl76 2.06, Si44 2.35, Si43 2.36, Si49 2.42", "C81": "F83 1.32, F84 1.32, F82 1.32"}, "hirshfeld_charges_e": {"Si49": 0.1, "Si52": 0.1, "C81": 0.24}, "moments_muB": {"cell": 1.0, "C81": 0.73}, "gap_eV": {"r²SCAN+rVV10": 1.51, "HSE06-D3(BJ)": 1.95}, "dipole_e_Å": -0.71}, {"state": "the saddle", "is": "a saddle", "energy_eV": 0.58, "lengths_Å": {"Si49–C81": 2.68, "Si49–Si52": 2.56}, "angles_deg": {"Si52–Si49–C81": 80}, "bonded_neighbours_Å": {"Si49": "Cl73 2.12, Si41 2.37, Si48 2.38, Si52 2.56", "Si52": "Cl76 2.06, Si43 2.35, Si44 2.37, Si49 2.56", "C81": "F82 1.31, F83 1.32, F84 1.32"}, "hirshfeld_charges_e": {"Si49": 0.08, "Si52": 0.11, "C81": 0.24}, "moments_muB": {"cell": 1.0, "C81": 0.52}, "gap_eV": {"r²SCAN+rVV10": 0.9, "HSE06-D3(BJ)": 1.37}, "dipole_e_Å": -0.57}, {"state": "intermediate 1", "is": "a minimum", "energy_eV": -0.14, "lengths_Å": {"Si49–C81": 1.98, "Si49–Si52": 2.7}}, {"state": "the path's end", "is": "a minimum", "energy_eV": -0.28, "lengths_Å": {"Si49–C81": 1.98, "Si49–Si52": 3.3}, "bonded_neighbours_Å": {"Si49": "C81 1.98, Cl73 2.08, Si41 2.35, Si48 2.36", "Si52": "Cl76 2.04, Si43 2.31, Si44 2.32", "C81": "F82 1.34, F83 1.36, F84 1.36, Si49 1.98"}, "hirshfeld_charges_e": {"Si49": 0.13, "Si52": 0.12, "C81": 0.17}, "moments_muB": {"cell": 1.0, "Si52": 0.5}, "gap_eV": {"r²SCAN+rVV10": 1.07, "HSE06-D3(BJ)": 1.45}, "dipole_e_Å": -0.7}]}, "structures": {"about": "Positions in Å of the reacting groups and the atoms that hold them, with the vacuum along +z. The minima and saddles are r²SCAN+rVV10's. The slab is periodic in its plane, so two bonded atoms may be printed a cell apart.", "the path's start": "Si41 4.14 6.73 13.71; Si43 4.01 1.43 13.72; Si44 6.73 4.14 13.71; Si48 1.42 4.01 13.72; Si49 3.22 4.93 14.93; Si52 4.93 3.22 14.93; Cl73 2.72 5.44 16.86; Cl76 5.44 2.73 16.86; C81 5.24 5.42 19.28; F82 4.71 6.56 19.68; F83 4.53 4.39 19.71; F84 6.50 5.32 19.68", "the saddle": "Si41 4.15 6.74 13.78; Si43 3.98 1.42 13.68; Si44 6.69 4.16 13.76; Si48 1.49 3.98 13.65; Si49 3.13 5.01 15.03; Si52 4.91 3.17 14.96; Cl73 1.57 5.85 16.19; Cl76 5.62 2.29 16.67; C81 4.07 5.18 17.52; F82 3.64 6.26 18.14; F83 3.56 4.10 18.08; F84 5.39 5.15 17.54", "the path's end": "Si41 4.18 6.72 13.73; Si43 3.98 1.36 13.66; Si44 6.78 4.17 13.67; Si48 1.45 3.97 13.73; Si49 2.87 5.29 15.07; Si52 5.19 2.95 14.82; Cl73 1.44 6.63 15.77; Cl76 5.94 2.18 16.55; C81 3.49 4.76 16.87; F82 2.92 5.45 17.86; F83 3.24 3.45 17.12; F84 4.83 4.95 17.01"}, "run_times": ["search for the step's paths with the learned potential PET-MAD and D3(BJ) (84 atoms): 4,261 s on 16 vCPUs (AMD EPYC).", "starts for a second search with the learned potential PET-MAD and D3(BJ) (84 atoms): 181 s on 8 vCPUs (AMD EPYC).", "searches for saddles and their ends with a learned potential, and not DFT (84 atoms): 35 s on one shared H100.", "single points on a second search's paths with the learned potential PET-MAD and D3(BJ) (84 atoms): 54 s on 4 vCPUs (Intel Xeon).", "search for the lowest product with the learned potential PET-MAD and D3(BJ) (84 atoms): 175 s on 16 vCPUs (Intel Xeon).", "first guesses at the step's saddles with the learned potential PET-MAD and D3(BJ) (84 atoms): 319 s on 16 vCPUs (AMD EPYC).", "relaxations with a learned potential, and not DFT (84 atoms): 27 s on one shared H100.", "checks of the proposed structures with the learned potential PET-MAD and D3(BJ) (84 atoms): 12 s on 8 vCPUs (AMD EPYC).", "search for open lines to the bond with the learned potential PET-MAD and D3(BJ) (84 atoms): 958 s on 16 vCPUs (AMD EPYC).", "search for an intact product with the learned potential PET-MAD and D3(BJ) (84 atoms): 263 s on 16 vCPUs (Intel Xeon).", "single points of a molecule or a capped cluster in HSE06-D3(BJ), ωB97M-V, r²SCAN+rVV10, in a triple-zeta basis, in PySCF, 4 runs (23 to 27 atoms): 258 to 922 s each on 16 vCPUs (AMD EPYC).", "single points of a molecule or a capped cluster in HSE06-D3(BJ), ωB97M-V, r²SCAN+rVV10, in a triple-zeta basis, in PySCF (4 atoms): 56 s on 8 vCPUs (AMD EPYC)."]}